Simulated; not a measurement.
{"formula": "BiInS", "space_group": "Pnma", "property": "effective masses", "method": {"name": "r²SCAN+rVV10 without spin–orbit coupling or phonons, as the bare bands' conductivity masses, averaged over each edge's carriers at 300 K", "program": "The DFT code and BoltzTraP2 26.3.1"}, "notes": ["A carrier's mass is the harmonic mean over directions.", "The distance to the next band is the least at one k-point, among the states within 0.1 eV of the edge.", "Spin–orbit coupling on its heavy atoms can change the masses markedly.", "Coordinates of k are in the reciprocal axes of the conventional cell.", "The remaining notes are on the crystal's structure and ground state.", "The ground state's two gaps alone don't show whether spin–orbit coupling has inverted the bands.", "Without spin–orbit coupling, the gap in r²SCAN+rVV10 of a compound of Pb, Bi or Po can be far wider than the real one, as it is in PbTe and Bi₂Te₃.", "With spin–orbit coupling a gap in r²SCAN+rVV10 is usually too narrow, unless the bands are inverted, so it needn't be nearer the real one than the gap without."], "caution": "Some of these results are doubtful; see the notes after them.", "structure": {"cell": {"a": 17.024, "b": 4.121, "c": 4.923}, "sites": [["Bi", "4c", 0.0358, 0.25, 0.1834], ["In", "4c", 0.1755, 0.25, 0.856], ["S", "4c", 0.314, 0.25, 0.043]], "relaxed_in": "r²SCAN+rVV10", "starting_structure": "a guess, made by putting other elements into another crystal's structure, and relaxing or resizing it with learned potentials"}, "values": {"electron_mass_mₑ": 0.15, "electron_masses_by_direction_mₑ": {"along c": 0.12, "along b": 0.13, "along a": 0.24}, "electron_density_of_states_mass_mₑ": 0.23, "effective_density_of_conduction_states_at_300_K_per_cm3": 2.8e+18, "conduction_bottom_at": "near k = (0, 0, 0.2)", "distance_to_the_next_conduction_band_eV": 0.71, "hole_mass_mₑ": 0.34, "hole_masses_by_direction_mₑ": {"along b": 0.12, "along c": 1.5, "along a": 43}, "hole_density_of_states_mass_mₑ": 1.5, "effective_density_of_valence_states_at_300_K_per_cm3": 4.8e+19, "valence_top_at": "near k = (0, 0, 0.48)", "distance_to_the_next_valence_band_eV": 0.0}, "ground_state": {"method": "r²SCAN+rVV10", "program": "dft", "energy_above_hull_meV_per_atom": 0, "magnetic_order": "none"}, "notes_on_the_results": {"notes": ["The valence band comes within 0.02 eV of its top at the zone-boundary point k = (0.5, 0, 0.5) too.", "The remaining notes are on the crystal's structure and ground state.", "Learned potentials relaxed some other structures of this formula and put them higher, and DFT didn't calculate them, so one may still be lower."], "on_the_method": {"known_error": "Spin–orbit coupling takes much of this crystal's gap, so these masses can be far off, which our tests don't cover."}}, "run_times": {"this_property": ["r²SCAN+rVV10 single point with band energies, 6 runs (12 atoms, 64 k-points): from 9 s (bands at 42 k-points) to 22 s (bands at 320 k-points) on 16 vCPUs (AMD EPYC), summing to 1.8 min.", "r²SCAN+rVV10 single point with band energies (12 atoms, 64 k-points, bands at 2 k-points): 16 s on 4 vCPUs (AMD EPYC).", "BoltzTraP2, band interpolation and Boltzmann transport (12 atoms, 6 bands, 675 irreducible k-points): 13 s on 4 vCPUs (AMD EPYC).", "Together these used 30 vCPU-minutes."]}}